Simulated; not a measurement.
{"formula": "Li2CaGeSe4", "space_group": "I-42m", "property": "effective masses", "method": {"name": "r²SCAN without spin–orbit coupling or phonons, as the bare bands' conductivity masses, averaged over each edge's carriers at 300 K", "program": "The DFT code and BoltzTraP2 26.3.1", "known_error": "In our tests against HSE06 with spin–orbit coupling, r²SCAN's mean masses were 8% off for the electrons of 12 semiconductors and 13% off for the holes of nine, which were mostly too light."}, "notes": ["A carrier's mass is the harmonic mean over directions.", "The distance to the next band is the least at one k-point, among the states within 0.1 eV of the edge.", "Coordinates of k are in the reciprocal axes of the conventional cell.", "The remaining notes are on the crystal's structure and ground state.", "The gap in r²SCAN is typically 20 to 30% too narrow, by our tests."], "structure": {"cell": {"a": 6.869, "c": 7.821}, "sites": [["Li", "4d", 0, 0.5, 0.25], ["Ca", "2a", 0, 0, 0], ["Ge", "2b", 0, 0, 0.5], ["Se", "8i", 0.1992, 0.1992, 0.3287]], "relaxed_in": "r²SCAN", "starting_structure": "a calculated one, made by putting other elements into a structure from the Materials Project or the Crystallography Open Database and relaxing it with the learned potential PET-OMat"}, "values": {"electron_mass_mₑ": 0.4, "electron_masses_by_direction_mₑ": {"in the ab plane": 0.43, "along c": 0.36}, "electron_density_of_states_mass_mₑ": 0.39, "effective_density_of_conduction_states_at_300_K_per_cm3": 6.2e+18, "conduction_bottom_at": "zone-boundary point k = (0, 0, 1)", "distance_to_the_next_conduction_band_eV": 2.16, "hole_mass_mₑ": 0.65, "hole_masses_by_direction_mₑ": {"in the ab plane": 0.51, "along c": 1.4}, "hole_density_of_states_mass_mₑ": 0.68, "effective_density_of_valence_states_at_300_K_per_cm3": 1.4e+19, "valence_top_at": "zone-boundary point k = (0, 0, 1)", "distance_to_the_next_valence_band_eV": 0.39}, "ground_state": {"method": "r²SCAN", "program": "dft", "energy_above_hull_meV_per_atom": 19, "magnetic_order": "none"}, "run_times": {"this_property": ["r²SCAN single point with band energies, 4 runs (8 atoms, 75 k-points): from 11 s (bands at 23 k-points) to 37 s (bands at 40 k-points) on 4 vCPUs (Intel Xeon), summing to 89 s.", "r²SCAN single point with band energies, 2 runs (8 atoms, 75 k-points, bands at 320 k-points): 14 to 21 s each on 16 vCPUs (Intel Xeon).", "BoltzTraP2, band interpolation and Boltzmann transport (8 atoms, 4 bands, 168 irreducible k-points): 12 s on 4 vCPUs (AMD EPYC).", "Together these used 16 vCPU-minutes."]}}